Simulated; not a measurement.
{"formula": "Tm5Ir3", "space_group": "P6_3/mcm", "property": "Bader charges", "method": {"name": "r²SCAN, with Bader's analysis of the density", "program": "our DFT code", "known_error": "In our tests on ten compounds of lanthanides with 4f in the core, our DFT code's charge on the lanthanide was 0.03 to 0.08 e higher than VASP's, and no other element's differed by more."}, "notes": ["A Bader charge is not an oxidation state: in a salt it's usually smaller, and in an alloy it also counts how the atoms share the space.", "Our own script averages the atoms' charges, and gives any maximum of the density on a bond between two like atoms of a non-metal or metalloid to those atoms.", "Electrons between the atoms, as in an electride, count as an atom's unless the density has a maximum there.", "The values leave out spin–orbit coupling.", "The remaining notes are on the crystal's structure and ground state.", "A real form can lie above another if it is made at high pressure or temperature. DFT can also misrank two forms, as r²SCAN puts rutile above anatase, and hcp Co above bcc.", "Tm is calculated as trivalent, with its 4f electrons held in the core, so their moment and levels are left out. Its PAW file is pslibrary's, regenerated with an added f projector that was set by agreement with VASP.", "The ground state's values with spin–orbit coupling are our DFT code's without it, plus the changes that VASP finds in r²SCAN, since our DFT code can't add it with our PAW files that hold 4f electrons in the core."], "structure": {"cell": {"a": 8.172, "c": 6.076}, "sites": [["Tm", "4d", "1/3", "2/3", 0], ["Tm", "6g", 0.2634, 0, 0.25], ["Ir", "6g", 0.6123, 0, 0.25]], "relaxed_in": "r²SCAN", "starting_structure": "a calculated one from the Materials Project"}, "values": {"mean_charges_e": {"Tm": 1.43, "Ir": -2.39}, "mean_basin_volumes_Å3": {"Tm": 16.5, "Ir": 31.1}}, "ground_state": {"method": "r²SCAN", "program": "our DFT code", "energy_above_hull_meV_per_atom": 45, "magnetic_order_without_4f_moments": "none"}, "notes_on_the_results": {"notes": ["The remaining notes are on the crystal's structure and ground state.", "The crystal lies 45 meV per atom above another structure of this formula, one from the Materials Project in space group P4/ncc."]}, "run_times": {"this_property": ["Our DFT code, r²SCAN single point with Bader charges (16 atoms, 288 k-points): 54 s on 4 vCPUs (AMD EPYC)."]}}